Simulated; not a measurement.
{"property": "how strain changes a hop's barrier", "host": "bixbyite Y2O3", "formula": "Y2O3", "defect": "an interstitial Al", "symbol": "Al_i", "method": "Plane-wave PAW DFT, in a supercell of 160 sites with one k-point away from Γ, Gaussian smearing of 0.01 eV and no symmetry, at 0 K and without vibrations, dispersion or spin–orbit coupling. The starts are the lowest form and the highest saddle of the lowest path for long-range travel that a search with elastic bands had found in r²SCAN, without strain and with an older build. r²SCAN relaxed the atoms to 0.005 eV/Å without strain, and to 0.01 at each strain of the series. The saddle, to twice those forces, came from a minimum-mode search that tested its curvature and order once but not its ends, and was mostly followed by relaxations across that mode and our own Newton steps along it. HSE06 and PBEsol each moved the atoms again, without strain. Each method has its own lattice and elastic constants, and its cutoff's middle is 570 eV in r²SCAN, 510 eV in HSE06 and 510 eV in PBEsol. Each relaxed cell was searched for lower electronic states. A strained one starts from the unstrained structure and magnetic order, so another form may come lower under strain. Dipoles come from the stress less the perfect supercell's, averaged over the defect's own symmetry. Charged formation energies have Kumagai and Oba's correction, with r²SCAN's static permittivity and its slope in the strain. Their dipoles take the band edge's own slope, in place of the program's estimated offset. A barrier is a plain difference of energies.", "known_error": "This kind missed its check against measurements. The main methods missed five measured migration volumes, all small, by 93% of their mean size on average. Only one was in a host with a gap, germanium, where r²SCAN has the right sign but over twice the size. No saddle's anisotropy was checked. A migration volume can depend on the supercell's size, mostly in oxides and Ge. In r²SCAN a larger supercell changed 13 of 77 migration volumes by over 10% and 0.5 Å³, with a median of 19% among those. Ten of them were among the 32 in oxides, and two among the five in Ge.", "definitions": "Strain and stress are positive in tension. The conventional cell's a lies along x and its b in the plane of x and y, and tensors are listed as xx, yy, zz, yz, xz and xy. The elastic dipole is minus the formation energy's slope in the strain, with the atoms' chemical potentials fixed. The relaxation volume is that energy's slope in the pressure, where 1 Å³ is 6.24 meV/GPa. It's the crystal's change of volume at a fixed number of sites. An atom's listed neighbours are only its nearest, and may leave out bonds that are over about a tenth longer. A charged defect's values depend on where its electrons go, and have the Fermi level tied to the valence band's top unless they name the conduction band. Where a strain splits either edge, dipoles and slopes take its mean. The barrier is the saddle's energy over the lowest form's, which needn't lie beside it, and leaves out the defect's formation. The migration dipole is the saddle's less the mean over the lowest form's orientations, and a positive migration volume means that pressure raises the barrier. Under biaxial strain the crystal is a film on the named plane with a free face, and under uniaxial stress a bar along the named direction with free sides, both by linear elasticity. Slopes are for the printed orientation under each equivalent plane or direction. The series takes at each sign the one that lowers the energy most, as if the defect could turn, and does so for the form and the saddle separately, so it gives the easiest copy of this hop, which needn't be enough for long-range travel. The barrier's slopes hold only while a strain splits the lowest form's orientations by less than kT.", "notes": ["This charge needn't be the stable one at a given Fermi level."], "host_crystal": {"space_group": "Ia-3", "a_b_c_Å": {"r²SCAN": [10.609, 10.609, 10.609], "HSE06": [10.587, 10.587, 10.587], "PBEsol": [10.544, 10.544, 10.544]}, "volume_per_atom_Å3": {"r²SCAN": 14.93, "HSE06": 14.83, "PBEsol": 14.65}, "bulk_modulus_GPa": {"r²SCAN": 149, "HSE06": 149, "PBEsol": 149}, "elastic_constants_in_r²SCAN_GPa": {"C11": 223, "C12": 112, "C44": 75}, "band_gap_eV": {"r²SCAN": 4.67, "HSE06": 5.69, "PBEsol": 4.12}, "gap_under_pressure_meV_per_GPa": {"r²SCAN": 27.2, "HSE06": 28.9, "PBEsol": 25.6}}, "lowest_form": {"charge": 3, "net_spin_μB": 0, "structure_in_r²SCAN": {"point_group_within_0.1_Å": "2", "in_words": "One Al lies between the sites, with 4 O at 1.75 to 1.77 Å. The host's other largest moves are O by 0.64 Å and O by 0.64 Å.", "nearest_atoms_Å": ["Al 0.00 0.00 0.00", "O -0.96 -1.00 1.05", "O 0.96 -1.00 -1.05", "O 1.11 0.94 1.01", "O -1.11 0.94 -1.01"]}, "Bader_charges_and_volumes_in_r²SCAN": "Al +2.54 e and 3.2 Å³; the perfect host's O -1.47 e and 16.2 Å³; the perfect host's Y +2.21 e and 12.9 Å³", "elastic_dipole_eV": {"r²SCAN": [16.6, 14.8, 14.7, 0.0, -1.9, 0.0], "HSE06": [16.8, 14.9, 14.9, 0.0, -1.8, 0.0], "PBEsol": [16.1, 14.6, 14.5, 0.0, -1.8, 0.0]}, "relaxation_volume_Å3": {"r²SCAN": 16.5, "HSE06": 16.7, "PBEsol": 16.2}, "relaxation_volume_with_the_Fermi_level_at_the_conduction_band_Å3": {"r²SCAN": 29.6, "HSE06": 30.6, "PBEsol": 28.5}}, "saddle": {"charge": 3, "net_spin_μB": 0, "structure_in_r²SCAN": {"point_group_within_0.1_Å": "1", "in_words": "One Al lies between the sites, with 3 O at 1.70 to 1.72 Å. The host's other largest moves are Y by 0.65 Å, O by 0.41 Å, O by 0.36 Å and Y by 0.34 Å.", "nearest_atoms_Å": ["Al 0.00 0.00 0.00", "O 0.57 -0.40 1.55", "O -1.52 -0.46 -0.63", "O 0.59 1.56 -0.41", "Y -1.08 -2.32 0.97", "Y -0.91 1.26 -2.29"]}, "Bader_charges_and_volumes_in_r²SCAN": "Al +2.48 e and 4.4 Å³", "elastic_dipole_eV": {"r²SCAN": [12.8, 7.9, 11.9, -4.7, 3.4, 2.8], "HSE06": [13.1, 8.3, 12.2, -4.8, 3.3, 3.1], "PBEsol": [12.9, 8.6, 11.8, -4.5, 3.5, 2.6]}, "relaxation_volume_Å3": {"r²SCAN": 11.7, "HSE06": 12.0, "PBEsol": 12.0}, "relaxation_volume_with_the_Fermi_level_at_the_conduction_band_Å3": {"r²SCAN": 24.7, "HSE06": 25.9, "PBEsol": 24.2}}, "hop": {"largest_moves_between_its_ends": "Al by (0.6, -1.3, -0.9) Å", "barrier_eV": {"r²SCAN": 1.91, "HSE06": 2.03, "PBEsol": 1.78}, "migration_dipole_eV": {"r²SCAN": [-2.6, -7.4, -3.5, -4.7, 3.4, 2.8], "HSE06": [-2.5, -7.3, -3.4, -4.8, 3.3, 3.1], "PBEsol": [-2.2, -6.5, -3.3, -4.5, 3.5, 2.6]}, "migration_volume_Å3": {"r²SCAN": -4.8, "HSE06": -4.7, "PBEsol": -4.3}, "slopes_of_the_barrier": {"meV_per_%_of_biaxial_strain": {"(0 0 1)": {"r²SCAN": 65, "HSE06": 64, "PBEsol": 54}, "(0 1 0)": {"r²SCAN": -14, "HSE06": -13, "PBEsol": -12}, "(1 0 0)": {"r²SCAN": 83, "HSE06": 83, "PBEsol": 75}}, "meV_per_%_of_strain_under_uniaxial_stress": {"[1 1 0]": {"r²SCAN": -7, "HSE06": -11, "PBEsol": -10}, "[1 -1 0]": {"r²SCAN": 59, "HSE06": 63, "PBEsol": 53}, "[1 0 -1]": {"r²SCAN": 35, "HSE06": 35, "PBEsol": 37}, "[1 0 1]": {"r²SCAN": -46, "HSE06": -45, "PBEsol": -47}, "[0 1 -1]": {"r²SCAN": -22, "HSE06": -24, "PBEsol": -24}, "[0 1 1]": {"r²SCAN": 89, "HSE06": 90, "PBEsol": 85}}}, "classical_rates_with_an_assumed_prefactor_of_1e13_per_s": {"at_400_°C": {"log10_of_hops_per_s": {"r²SCAN": -1.3, "HSE06": -2.2, "PBEsol": -0.3}, "factor_at_1_GPa_of_pressure": {"r²SCAN": 1.7, "HSE06": 1.7, "PBEsol": 1.6}, "range_of_the_methods_in_decades": 1.9}}}, "agreement_of_the_methods": "Each of the defect's volumes and slopes has 3 methods. Of the 14 that aren't close to zero, they agree on every sign, and their range is a median 7% of the largest size.", "series_in_r²SCAN": {"hydrostatic_pressure": {"volume_change_%": [-1.5, 0.0, 1.5], "pressure_GPa": [2.31, 0.0, -2.16], "lowest_form": {"mean_distance_from_Al_to_its_4_nearest_O_Å": [1.759, 1.759, 1.759]}, "saddle": {"mean_distance_from_Al_to_its_3_nearest_O_Å": [1.704, 1.709, 1.713]}, "barrier_eV": [1.849, 1.914, 1.983]}, "biaxial_strain_on_(0 0 1)_unless_another_is_named": {"strain_%": [-2.0, -1.0, 0.0, 1.0, 2.0], "stress_GPa": [-4.7, -2.29, 0.0, 2.16, 4.2], "volume_change_per_unit_strain": 0.99, "lowest_form": {"plane": ["(1 0 0)", "(1 0 0)", null, "(0 0 1)", "(0 0 1)"], "mean_distance_from_Al_to_its_4_nearest_O_Å": [1.758, 1.758, 1.759, 1.759, 1.758]}, "saddle": {"plane": ["(1 0 0)", "(1 0 0)", null, "(0 1 0)", "(0 1 0)"], "mean_distance_from_Al_to_its_3_nearest_O_Å": [1.702, 1.704, 1.709, 1.708, 1.709]}, "barrier_eV": [1.763, 1.846, 1.914, 1.901, 1.866]}, "uniaxial_stress_along_[1 1 0]_unless_another_is_named": {"strain_%": [-1.0, 0.0, 1.0], "stress_GPa": [-1.81, 0.0, 1.76], "volume_change_per_unit_strain": 0.4, "lowest_form": {"direction": ["[1 0 1]", null, "[1 0 -1]"], "mean_distance_from_Al_to_its_4_nearest_O_Å": [1.759, 1.759, 1.76]}, "saddle": {"direction": ["[0 1 1]", null, "[1 0 1]"], "mean_distance_from_Al_to_its_3_nearest_O_Å": [1.707, 1.709, 1.71]}, "barrier_eV": [1.842, 1.914, 1.888]}}, "run_times": ["r²SCAN relaxation and search for lower states of the perfect supercell, in the DFT code (160 atoms): 117 s on 16 vCPUs (AMD EPYC).", "r²SCAN relaxation and search for lower states, in the DFT code (161 atoms): 238 s on 16 vCPUs (Intel Xeon).", "r²SCAN relaxations and searches for lower states under strain of the perfect supercell, in the DFT code, 7 runs (160 atoms): 205 to 550 s each on 16 vCPUs (AMD EPYC).", "r²SCAN relaxations and searches for lower states under strain, in the DFT code (161 atoms): 1,290 s on 16 vCPUs (AMD EPYC).", "r²SCAN saddle search and search for lower states, in the DFT code (161 atoms): 885 s on 16 vCPUs (Intel Xeon 6975P-C).", "r²SCAN saddle searches and searches for lower states under strain, in the DFT code (161 atoms): 1,915 s on 16 vCPUs (Intel Xeon).", "HSE06 relaxation and search for lower states of the perfect supercell, in the DFT code (160 atoms): 39 s on one H200.", "HSE06 relaxation and search for lower states, in the DFT code (161 atoms): 2,305 s on 16 vCPUs (Intel Xeon).", "HSE06 saddle search and search for lower states, in the DFT code (161 atoms): 2,163 s on 16 vCPUs (AMD EPYC 9755).", "PBEsol relaxation and search for lower states of the perfect supercell, in the DFT code (160 atoms): 136 s on 8 vCPUs (AMD EPYC).", "PBEsol relaxation and search for lower states, in the DFT code (161 atoms): 128 s on 8 vCPUs (AMD EPYC).", "PBEsol saddle search and search for lower states, in the DFT code (161 atoms): 184 s on 8 vCPUs (AMD EPYC)."]}